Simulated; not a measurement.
{"formula": "SrYCuTe2Se", "space_group": "Cmcm", "property": "refractive index and optical absorption", "method": {"name": "r²SCAN+rVV10 by independent particles, moved to HSE06's gap, without excitons, local fields, phonons or spin–orbit coupling", "program": "dft", "known_error": "In our tests on 54 crystals with direct gaps over 1.2 eV, it missed the refractive index measured below the gap by 3% on average, while Abbe numbers were about a quarter too high, and absorption near the edge was often only half the measured."}, "notes": ["If p, d or f levels of Te form a band edge, spin–orbit coupling mixes them, which can brighten a weak or forbidden transition, though not one that parity forbids, and can shrink the spread between polarisations.", "The onsets share the error of HSE06's gap. In our tests on 80 compounds of Cu or Ag, HSE06 missed the measured gap by 0.35 eV on average, and was usually too narrow.", "Coordinates of k are in the reciprocal axes of the conventional cell.", "The remaining notes are on the crystal's structure and ground state.", "r²SCAN+rVV10 puts Cu's and Ag's filled d levels too high, so such a compound's gap is typically 0.6 to 1.1 eV too narrow, and can close.", "With spin–orbit coupling a gap in r²SCAN+rVV10 is usually too narrow, so it needn't be nearer the real one than the gap without."], "caution": "Some of these results are doubtful; see the notes after them.", "values": {"refractive_index_at_long_wavelengths": 2.81, "electronic_permittivity": 7.91, "refractive_index_at_589_nm": 3.2, "refractive_index_at_589_nm_by_polarisation": {"along a": 3.23, "along b": 3.26, "along c": 3.12}, "birefringence_at_long_wavelengths": 0.048, "birefringence_at_589_nm": 0.139, "abbe_number": null, "onset_of_direct_absorption_at_1_per_μm_eV": 1.81, "onset_above_band_gap_eV": 0.51, "onset_of_direct_absorption_at_10_per_μm_eV": 2.97, "direct_absorption_at_589_nm_per_μm": 2.3, "efficiency_of_an_ideal_solar_cell_0.5_μm_thick_by_direct_absorption_percent": 16.6}, "structure": {"cell": {"a": 4.257, "b": 14.279, "c": 10.74}, "sites": [["Sr", "4c", 0, 0.2684, 0.25], ["Y", "4a", 0, 0, 0], ["Cu", "4c", 0, 0.5256, 0.25], ["Te", "8f", 0, 0.3551, 0.5647], ["Se", "4c", 0, 0.9302, 0.25]], "relaxed_in": "r²SCAN+rVV10", "starting_structure": "a calculated one from the Open Quantum Materials Database"}, "ground_state": {"method": "r²SCAN+rVV10", "program": "dft", "energy_above_hull_meV_per_atom": 8, "magnetic_order": "none"}, "notes_on_the_results": {"notes": ["Every transition is moved up by 0.42 eV, which makes the least direct gap 1.69 eV, as in HSE06. The band gap in HSE06 is 1.30 eV, and without phonons nothing is absorbed between the two.", "The transition across r²SCAN+rVV10's least direct gap, at the zone-boundary point k = (0, 1, 0), is weak: its Kane energy 2|p|²/m is 0.04 eV, as a mean over polarisations (0.00 along a, 0.00 along b and 0.11 along c). The first transition at that point whose mean Kane energy is 1 eV or more lies 1.31 eV higher.", "Some polarisation reaches 1 per μm at 1.78 eV, and at 2.31 eV all of them do, a spread of 0.53 eV. By axis, it is first reached at 1.78 eV along a, 1.94 eV along b and 2.31 eV along c.", "Up to 9 eV, the mean ε₂, smoothed by 0.1 eV, has peaks of 11 at 3.7 eV and 9.2 at 5.8 eV.", "Light of 589 nm lies above the direct gap, so the index there is the real part of a complex one, which we haven't tested and which can change fast with the wavelength. The mean index rises by 0.2275 from 656 to 486 nm, for an Abbe number of 9.7, which doesn't count, since the crystal absorbs at or near those wavelengths.", "Sunlight (AM1.5G) offers 35.8 mA/cm² above the band gap of 1.30 eV, of which a film 500 nm thick on a mirror, with no reflection at its front, absorbs 18.3 by direct transitions. With only the radiative loss of a perfect absorber with that gap, a film's efficiency would be 16.6%. With so indirect a gap a real film also absorbs with a phonon's help, as silicon does, and could be far more efficient.", "Spin–orbit coupling, which is left out, narrows the least direct gap by 0.12 eV, and may move the onsets by as much."]}, "run_times": {"this_property": ["HSE06 single point with band energies (12 atoms, 81 k-points, bands at 5 k-points): 41 s on 16 vCPUs (AMD EPYC).", "HSE06 single point (12 atoms, 81 k-points): 35 s on 16 vCPUs (AMD EPYC).", "r²SCAN+rVV10 single point with independent-particle optics (12 atoms, 120 k-points, 60-point k-mesh for the optics, 167 bands, k·p interpolation between the k-points): 2.0 min on 4 vCPUs (AMD EPYC).", "r²SCAN+rVV10 single point with independent-particle optics (12 atoms, 120 k-points, 1 k-point for the optics, 39 empty bands): 55 s on 4 vCPUs (AMD EPYC).", "Together these used 32 vCPU-minutes."]}}